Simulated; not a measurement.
{"series": "Ions by the loss of F from MF(OH)3, in the gas", "what_changes": "the central atom, M", "about": "These values are gathered from the members' own records, and the series may have further members that aren't given here. A pair of members is compared in the methods that have both. The methods disagree on it if two put it in opposite orders, each by more than any stated margin, and it's otherwise too close to tell if one is within that margin. Signs are counted likewise. A percentage is null where the mean size is within the margin. Agreement between methods doesn't show that they're right.", "quantities": [{"quantity": "the threshold at 0 K of dissociative attachment, with the electron on what is lost, in eV", "methods_and_checks": ["A threshold is the least energy that an electron has to bring for the parts at rest, with no barrier or resonance calculated, and a negative one means that the step gives out energy. Single points in PySCF, in a triple-zeta basis with diffuse functions (quadruple zeta for CCSD(T)), on ωB97X-D3(BJ) structures, with a shared spin–orbit shift and, unless the value is vertical, zero-point energy. A member may never have been made. Each ion has the lowest form that any start reached. Other isomers weren't searched for, and may lie lower. Thresholds of attachment aren't checked against measurements."], "members": [{"member": "e⁻ + TiF(OH)3 → Ti(OH)3 + F⁻", "ωB97M-V": 2.32, "PBE0-D3(BJ)": 2.46, "r²SCAN-D4": 2.77, "B2GP-PLYP-D3(BJ)": 2.45, "CCSD(T)": 2.5}, {"member": "e⁻ + ZrF(OH)3 → Zr(OH)3 + F⁻", "ωB97M-V": 3.36, "PBE0-D3(BJ)": 3.32, "r²SCAN-D4": 3.37, "B2GP-PLYP-D3(BJ)": 3.32, "CCSD(T)": 3.36}, {"member": "e⁻ + HfF(OH)3 → Hf(OH)3 + F⁻", "ωB97M-V": 3.61, "PBE0-D3(BJ)": 3.54, "r²SCAN-D4": 3.6, "B2GP-PLYP-D3(BJ)": 3.57, "CCSD(T)": 3.59}, {"member": "e⁻ + SiF(OH)3 → Si(OH)3 + F⁻", "ωB97M-V": 3.73, "PBE0-D3(BJ)": 3.55, "r²SCAN-D4": 3.56, "B2GP-PLYP-D3(BJ)": 3.63, "CCSD(T)": 3.76}, {"member": "e⁻ + GeF(OH)3 → Ge(OH)3 + F⁻", "ωB97M-V": 2.1, "PBE0-D3(BJ)": 2.07, "r²SCAN-D4": 2.05, "B2GP-PLYP-D3(BJ)": 2.12, "CCSD(T)": 2.27}, {"member": "e⁻ + SnF(OH)3 → Sn(OH)3 + F⁻", "ωB97M-V": 1.46, "PBE0-D3(BJ)": 1.42, "r²SCAN-D4": 1.42, "B2GP-PLYP-D3(BJ)": 1.41, "CCSD(T)": 1.59}], "agreement": {"margin": 0.05, "all methods": {"on_each_member's_sign": {"agree": 6, "disagree": 0}, "on_each_pair's_order": {"agree": 14, "disagree": 0, "too_close_to_tell": 1}}, "PBE0-D3(BJ) against ωB97M-V": {"on_each_member's_sign": {"agree": 6, "disagree": 0}, "on_each_pair's_order": {"agree": 14, "disagree": 0, "too_close_to_tell": 1}, "mean_difference": -0.0367, "mean_absolute_difference_as_percent_of_the_mean_size": 3.0, "mean_absolute_difference_in_changes_between_members_as_percent_of_their_mean_size": 10.2}, "r²SCAN-D4 against ωB97M-V": {"on_each_member's_sign": {"agree": 6, "disagree": 0}, "on_each_pair's_order": {"agree": 14, "disagree": 0, "too_close_to_tell": 1}, "mean_difference": 0.0317, "mean_absolute_difference_as_percent_of_the_mean_size": 4.4, "mean_absolute_difference_in_changes_between_members_as_percent_of_their_mean_size": 19.6}, "B2GP-PLYP-D3(BJ) against ωB97M-V": {"on_each_member's_sign": {"agree": 6, "disagree": 0}, "on_each_pair's_order": {"agree": 15, "disagree": 0}, "mean_difference": -0.0133, "mean_absolute_difference_as_percent_of_the_mean_size": 2.3, "mean_absolute_difference_in_changes_between_members_as_percent_of_their_mean_size": 8.0}, "CCSD(T) against ωB97M-V": {"on_each_member's_sign": {"agree": 6, "disagree": 0}, "on_each_pair's_order": {"agree": 15, "disagree": 0}, "mean_difference": 0.0817, "mean_absolute_difference_as_percent_of_the_mean_size": 3.2, "mean_absolute_difference_in_changes_between_members_as_percent_of_their_mean_size": 9.5}}}, {"quantity": "the threshold at 0 K of dissociative ionisation, in eV", "methods_and_checks": ["A threshold is the least energy that an electron has to bring for the parts at rest, with no barrier or resonance calculated, and a negative one means that the step gives out energy. Single points in PySCF, in a triple-zeta basis with diffuse functions (quadruple zeta for CCSD(T)), on ωB97X-D3(BJ) structures, with a shared spin–orbit shift and, unless the value is vertical, zero-point energy. A member may never have been made. Each ion has the lowest form that any start reached. Other isomers weren't searched for, and may lie lower. The check that follows covers only the members that are marked as within it. On 16 measured thresholds of dissociative ionisation (of halomethanes, three hydrides and three carbonyls), ωB97M-V is off by a mean of 0.25 eV (2.1%), which passes the limit of 3% that was set beforehand, as do its trends."], "members": [{"member": "e⁻ + TiF(OH)3 → Ti(OH)3⁺ + F + 2 e⁻", "ωB97M-V": 13.11, "PBE0-D3(BJ)": 13.02, "r²SCAN-D4": 13.19, "B2GP-PLYP-D3(BJ)": 13.08, "CCSD(T)": 13.21}, {"member": "e⁻ + ZrF(OH)3 → Zr(OH)3⁺ + F + 2 e⁻", "ωB97M-V": 13.02, "PBE0-D3(BJ)": 12.87, "r²SCAN-D4": 12.99, "B2GP-PLYP-D3(BJ)": 13.03, "CCSD(T)": 13.1}, {"member": "e⁻ + HfF(OH)3 → Hf(OH)3⁺ + F + 2 e⁻", "ωB97M-V": 13.32, "PBE0-D3(BJ)": 13.17, "r²SCAN-D4": 13.34, "B2GP-PLYP-D3(BJ)": 13.34, "CCSD(T)": 13.38}, {"member": "e⁻ + SiF(OH)3 → Si(OH)3⁺ + F + 2 e⁻", "ωB97M-V": 13.66, "PBE0-D3(BJ)": 13.58, "r²SCAN-D4": 13.7, "B2GP-PLYP-D3(BJ)": 13.66, "CCSD(T)": 13.8}, {"member": "e⁻ + GeF(OH)3 → Ge(OH)3⁺ + F + 2 e⁻", "ωB97M-V": 13.12, "PBE0-D3(BJ)": 13.0, "r²SCAN-D4": 13.14, "B2GP-PLYP-D3(BJ)": 13.12, "CCSD(T)": 13.23}, {"member": "e⁻ + SnF(OH)3 → Sn(OH)3⁺ + F + 2 e⁻", "ωB97M-V": 12.86, "PBE0-D3(BJ)": 12.71, "r²SCAN-D4": 12.86, "B2GP-PLYP-D3(BJ)": 12.82, "CCSD(T)": 12.95}], "agreement": {"margin": 0.05, "all methods": {"on_each_member's_sign": {"agree": 6, "disagree": 0}, "on_each_pair's_order": {"agree": 13, "disagree": 0, "too_close_to_tell": 2}}, "PBE0-D3(BJ) against ωB97M-V": {"on_each_member's_sign": {"agree": 6, "disagree": 0}, "on_each_pair's_order": {"agree": 14, "disagree": 0, "too_close_to_tell": 1}, "mean_difference": -0.123, "mean_absolute_difference_as_percent_of_the_mean_size": 0.9, "mean_absolute_difference_in_changes_between_members_as_percent_of_their_mean_size": 11.4}, "r²SCAN-D4 against ωB97M-V": {"on_each_member's_sign": {"agree": 6, "disagree": 0}, "on_each_pair's_order": {"agree": 14, "disagree": 0, "too_close_to_tell": 1}, "mean_difference": 0.0217, "mean_absolute_difference_as_percent_of_the_mean_size": 0.2, "mean_absolute_difference_in_changes_between_members_as_percent_of_their_mean_size": 13.6}, "B2GP-PLYP-D3(BJ) against ωB97M-V": {"on_each_member's_sign": {"agree": 6, "disagree": 0}, "on_each_pair's_order": {"agree": 13, "disagree": 0, "too_close_to_tell": 2}, "mean_difference": -0.00667, "mean_absolute_difference_as_percent_of_the_mean_size": 0.1, "mean_absolute_difference_in_changes_between_members_as_percent_of_their_mean_size": 8.6}, "CCSD(T) against ωB97M-V": {"on_each_member's_sign": {"agree": 6, "disagree": 0}, "on_each_pair's_order": {"agree": 14, "disagree": 0, "too_close_to_tell": 1}, "mean_difference": 0.0967, "mean_absolute_difference_as_percent_of_the_mean_size": 0.7, "mean_absolute_difference_in_changes_between_members_as_percent_of_their_mean_size": 10.2}}}, {"quantity": "the threshold at 0 K of dissociative attachment, with the electron on what remains, in eV", "methods_and_checks": ["A threshold is the least energy that an electron has to bring for the parts at rest, with no barrier or resonance calculated, and a negative one means that the step gives out energy. Single points in PySCF, in a triple-zeta basis with diffuse functions (quadruple zeta for CCSD(T)), on ωB97X-D3(BJ) structures, with a shared spin–orbit shift and, unless the value is vertical, zero-point energy. A member may never have been made. Each ion has the lowest form that any start reached. Other isomers weren't searched for, and may lie lower. Thresholds of attachment aren't checked against measurements."], "members": [{"member": "e⁻ + TiF(OH)3 → Ti(OH)3⁻ + F", "ωB97M-V": 5.47, "PBE0-D3(BJ)": 5.62, "r²SCAN-D4": 5.94, "B2GP-PLYP-D3(BJ)": 5.62, "CCSD(T)": 5.54}, {"member": "e⁻ + ZrF(OH)3 → Zr(OH)3⁻ + F", "ωB97M-V": 6.47, "PBE0-D3(BJ)": 6.33, "r²SCAN-D4": 6.48, "B2GP-PLYP-D3(BJ)": 6.4, "CCSD(T)": 6.33}, {"member": "e⁻ + HfF(OH)3 → Hf(OH)3⁻ + F", "ωB97M-V": 6.51, "PBE0-D3(BJ)": 6.34, "r²SCAN-D4": 6.55, "B2GP-PLYP-D3(BJ)": 6.46, "CCSD(T)": 6.39}, {"member": "e⁻ + SiF(OH)3 → Si(OH)3⁻ + F", "ωB97M-V": 5.62, "PBE0-D3(BJ)": 5.57, "r²SCAN-D4": 5.75, "B2GP-PLYP-D3(BJ)": 5.73, "CCSD(T)": 5.74}, {"member": "e⁻ + GeF(OH)3 → Ge(OH)3⁻ + F", "ωB97M-V": 2.89, "PBE0-D3(BJ)": 2.92, "r²SCAN-D4": 3.0, "B2GP-PLYP-D3(BJ)": 3.01, "CCSD(T)": 3.09}, {"member": "e⁻ + SnF(OH)3 → Sn(OH)3⁻ + F", "ωB97M-V": 1.79, "PBE0-D3(BJ)": 1.78, "r²SCAN-D4": 1.86, "B2GP-PLYP-D3(BJ)": 1.75, "CCSD(T)": 1.88}], "agreement": {"margin": 0.05, "all methods": {"on_each_member's_sign": {"agree": 6, "disagree": 0}, "on_each_pair's_order": {"agree": 13, "disagree": 1, "too_close_to_tell": 1}}, "PBE0-D3(BJ) against ωB97M-V": {"on_each_member's_sign": {"agree": 6, "disagree": 0}, "on_each_pair's_order": {"agree": 13, "disagree": 0, "too_close_to_tell": 2}, "mean_difference": -0.0317, "mean_absolute_difference_as_percent_of_the_mean_size": 1.9, "mean_absolute_difference_in_changes_between_members_as_percent_of_their_mean_size": 6.2}, "r²SCAN-D4 against ωB97M-V": {"on_each_member's_sign": {"agree": 6, "disagree": 0}, "on_each_pair's_order": {"agree": 13, "disagree": 1, "too_close_to_tell": 1}, "mean_difference": 0.138, "mean_absolute_difference_as_percent_of_the_mean_size": 2.9, "mean_absolute_difference_in_changes_between_members_as_percent_of_their_mean_size": 7.6}, "B2GP-PLYP-D3(BJ) against ωB97M-V": {"on_each_member's_sign": {"agree": 6, "disagree": 0}, "on_each_pair's_order": {"agree": 14, "disagree": 0, "too_close_to_tell": 1}, "mean_difference": 0.0367, "mean_absolute_difference_as_percent_of_the_mean_size": 1.9, "mean_absolute_difference_in_changes_between_members_as_percent_of_their_mean_size": 5.1}, "CCSD(T) against ωB97M-V": {"on_each_member's_sign": {"agree": 6, "disagree": 0}, "on_each_pair's_order": {"agree": 14, "disagree": 0, "too_close_to_tell": 1}, "mean_difference": 0.0367, "mean_absolute_difference_as_percent_of_the_mean_size": 2.6, "mean_absolute_difference_in_changes_between_members_as_percent_of_their_mean_size": 7.1}}}]}